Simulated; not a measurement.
{"formula": "Ba2NF", "space_group": "R3m", "property": "electric field gradients and quadrupole couplings", "method": {"name": "r²SCAN", "program": "dft", "known_error": "In our tests on 74 crystals, 83 quadrupole couplings of various elements lay typically 10% from the measured ones, and within 25% four times in five, though small ones can be far off."}, "notes": ["The gradients are for atoms at rest. Vzz is the tensor's principal value of largest size. A coupling is the size of eQVzz/h, for the isotope's tabulated quadrupole moment Q (Stone, IAEA, INDC(NDS)-0833, 2021). A site's number counts its element's sites in the structure's order.", "The remaining notes are on the crystal's structure and ground state.", "The gap in r²SCAN is typically 20 to 30% too narrow, by our tests."], "values": {"sites": {"Ba1": {"Vzz_1e21_V_per_m2": -3.38, "asymmetry": 0.0, "isotope": "137Ba", "quadrupole_coupling_size_MHz": 19.3, "highest_NQR_line_MHz": 9.64}, "Ba2": {"Vzz_1e21_V_per_m2": 0.78, "asymmetry": 0.01, "isotope": "137Ba", "quadrupole_coupling_size_MHz": 4.43, "highest_NQR_line_MHz": 2.21}, "N": {"Vzz_1e21_V_per_m2": 0.41, "asymmetry": 0.0, "Vzz_axis": "along c", "isotope": "14N", "quadrupole_coupling_size_MHz": 0.203, "highest_NQR_line_MHz": 0.153}, "F": {"Vzz_1e21_V_per_m2": -0.35, "asymmetry": 0.0}}}, "structure": {"cell": {"a": 3.907, "c": 20.638}, "sites": [["Ba", "3a", 0, 0, 0], ["Ba", "3a", 0, 0, 0.185], ["N", "3a", 0, 0, 0.5924], ["F", "3a", 0, 0, 0.7609]], "relaxed_in": "r²SCAN", "starting_structure": "a calculated one from the Alexandria database"}, "ground_state": {"method": "r²SCAN", "program": "dft", "energy_above_hull_meV_per_atom": 20, "magnetic_order": "none"}, "notes_on_the_results": {"notes": ["By Löwdin's projections, N's p orbital along the axis of Vzz holds 1.38 electrons, and the two across it 1.39 each on average. These counts move charge from anions to cations, so they compare only between sites with like neighbours, and to about 0.03 electron. In our tests an imbalance of under 0.2 electron followed the gradient poorly.", "The remaining notes are on the crystal's structure and ground state.", "The crystal's relaxation began in space group Cm with 4 atoms in the primitive cell, and ended within 0.03 Å of the higher symmetry of space group R3m.", "The crystal lies 20 meV per atom above another structure of this formula, one from the Materials Project in space group R-3m."]}, "run_times": {"this_property": ["r²SCAN single point with electric field gradients (4 atoms, 500 k-points): 9 s on 4 vCPUs (AMD EPYC).", "r²SCAN single point (4 atoms, 500 k-points): 11 s on 4 vCPUs (AMD EPYC).", "Together these used 80 vCPU-seconds."]}}